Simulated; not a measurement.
{"series": "C in place of Si at the grain boundaries of NiSi (MnP type)", "what_changes": "the boundary", "about": "These values are gathered from the members' own records, and the series may have further members that aren't given here. A pair of members is compared in the methods that have both. The methods disagree on it if two put it in opposite orders, each by more than any stated margin, and it's otherwise too close to tell if one is within that margin. Signs are counted likewise. A percentage is null where the mean size is within the margin. Agreement between methods doesn't show that they're right.", "quantities": [{"quantity": "segregation energy, in eV: the guest's lowest form at the boundary less its lowest in the bulk, so negative where it's bound", "methods_and_checks": ["r²SCAN relaxations, from a learned potential's search, with the other methods as single points on those structures, scaled to their own lattices. They're at 0 K, with one guest in a small periodic cell. A guest is kept to its named sort of site, in the bulk too, though it may prefer another. In our tests on 6 cases in conducting compounds, twice the area moved the lowest segregation energy by 0.03 eV on average (3% of the mean size, and at most 0.05 eV), and the change in the work of separation by 0.02 eV on average (2% of the mean size, and at most 0.03 eV). Harder searches on other potentials found a form over 0.05 eV lower, in the bulk or at the boundary, in 1 of 20 random cases, and on the faces in 1 of 20. The wider cells were of NiAl, RuAl and TiN, the searches were in those, ZrN and TaN, and neither had a silicide or an antisite. Too few measurements could be compared to pass or fail our segregation energies in conducting compounds. Against the only one, a loosely measured free energy in NiAl, r²SCAN bound the guest too strongly, by 438% of the measured size."], "members": [{"member": "(011) twin boundary", "r²SCAN": -0.35, "PBEsol": -0.37, "RPBE": -0.32}, {"member": "(101) twin boundary", "r²SCAN": -0.46, "PBEsol": -0.29, "RPBE": -0.42}, {"member": "(110) twin boundary", "r²SCAN": -0.52, "PBEsol": -0.4, "RPBE": -0.51}, {"member": "(111) twin boundary", "r²SCAN": -1.15, "PBEsol": -1.19, "RPBE": -1.06}], "agreement": {"margin": 0.05, "all methods": {"on_each_member's_sign": {"agree": 4, "disagree": 0}, "on_each_pair's_order": {"agree": 4, "disagree": 1, "too_close_to_tell": 1}}, "PBEsol against r²SCAN": {"on_each_member's_sign": {"agree": 4, "disagree": 0}, "on_each_pair's_order": {"agree": 4, "disagree": 1, "too_close_to_tell": 1}, "mean_difference": 0.0575, "mean_absolute_difference_as_percent_of_the_mean_size": 14.1, "mean_absolute_difference_in_changes_between_members_as_percent_of_their_mean_size": 31.3}, "RPBE against r²SCAN": {"on_each_member's_sign": {"agree": 4, "disagree": 0}, "on_each_pair's_order": {"agree": 6, "disagree": 0}, "mean_difference": 0.0425, "mean_absolute_difference_as_percent_of_the_mean_size": 6.9, "mean_absolute_difference_in_changes_between_members_as_percent_of_their_mean_size": 10.2}}}, {"quantity": "change in the ideal work of separation, in eV for each guest, when the boundary is parted into two free faces, with the guest in its lowest form on or just under either face", "methods_and_checks": ["r²SCAN relaxations, from a learned potential's search, with the other methods as single points on those structures, scaled to their own lattices. They're at 0 K, with one guest in a small periodic cell. A guest is kept to its named sort of site, in the bulk too, though it may prefer another. In our tests on 6 cases in conducting compounds, twice the area moved the lowest segregation energy by 0.03 eV on average (3% of the mean size, and at most 0.05 eV), and the change in the work of separation by 0.02 eV on average (2% of the mean size, and at most 0.03 eV). Harder searches on other potentials found a form over 0.05 eV lower, in the bulk or at the boundary, in 1 of 20 random cases, and on the faces in 1 of 20. The wider cells were of NiAl, RuAl and TiN, the searches were in those, ZrN and TaN, and neither had a silicide or an antisite. Too few measurements could be compared to pass or fail our changes to cohesion in conducting compounds. r²SCAN had the right sign for 0 of 2 guests that mechanical tests find to strengthen NiAl's boundaries, or for 2 of 2 with the guest left where the cut finds it. No other compound was checked."], "members": [{"member": "(011) twin boundary", "RPBE": -0.75}, {"member": "(101) twin boundary", "note": "So its faces are metastable, and the value of a guest that disturbs them is unsure by up to about 1.3 eV.", "r²SCAN": -0.95, "PBEsol": -1.21, "RPBE": -1.01}, {"member": "(110) twin boundary", "note": "So its faces are metastable, and the value of a guest that disturbs them is unsure by up to about 0.3 eV.", "r²SCAN": -1.06, "PBEsol": -1.22, "RPBE": -0.97}, {"member": "(111) twin boundary"}]}]}